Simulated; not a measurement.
{"formula": "SrHf3As4", "space_group": "P6_3/mmc", "property": "orbital make-up of the electronic states", "method": {"name": "r²SCAN, with Löwdin's projections of the states", "program": "our DFT code", "known_error": "In our tests on 61 crystals, our DFT code and VASP agreed within 0.05 eV on a centre and 1 point on a share nine times in ten, but another choice of orbitals often changes a share by 10 to 60% of itself, and typically moves a centre by 0.1 eV, or by 0.3 for an early metal's d and 0.7 for a metal's p."}, "notes": ["Our DFT code projects the states on free atoms' orbitals, made orthogonal by Löwdin's method, and our own script averages over energy, so counts and shares are approximate.", "A shell's centre is the mean energy of the middle 80% of its filled states, over all its element's atoms, and its marks are the means around their 10% and 90% points. Its count includes its share of the bonds, so a formally empty shell has one too.", "Energies are from the Fermi level, and states are counted down to −17 eV. A shell may have gaps between its marks, so its centre is a mean and needn't be a level. Weight in a distant band can pull a mark far out, and the centre too.", "Densities of states are of both spins, and are converged to about 5%, except beside narrow peaks and in dips. Those at the Fermi level are averaged over about 0.1 eV, so beside a steep edge they take in its tail.", "The rest of the states lies in shells that aren't named, such as most elements' outer s, or in no orbital, as between the atoms. Most metals' empty p shells aren't projected on, so their neighbours' counts and shares take in part of that weight.", "The empty d shell of Sr is projected on for the shares, and not for the counts.", "The d shell of Sr is wide enough to take in part of the neighbours' states, so its weight at the Fermi level can be too high.", "These states are calculated without spin–orbit coupling, which would split Hf 5d."], "structure": {"cell": {"a": 3.907, "c": 26.55}, "sites": [["Sr", "2c", "1/3", "2/3", 0.25], ["Hf", "2a", 0, 0, 0], ["Hf", "4f", "1/3", "2/3", 0.615], ["As", "4e", 0, 0, 0.1716], ["As", "4f", "1/3", "2/3", 0.0573]], "relaxed_in": "r²SCAN", "starting_structure": "a calculated one from the Alexandria database"}, "values": {"filled_shells": {"Hf 5d": {"electrons_per_atom": 3.0, "centre_eV": null, "lower_mark_eV": null, "upper_mark_eV": -0.8}, "As 4s": {"electrons_per_atom": 1.6, "centre_eV": -11.68, "lower_mark_eV": -12.9, "upper_mark_eV": -9.5}, "As 4p": {"electrons_per_atom": 4.0, "centre_eV": -3.67, "lower_mark_eV": -5.7, "upper_mark_eV": -1.9}}, "states_at_the_fermi_level_per_eV_per_atom": 0.29, "mean_states_per_eV_per_atom_in_ranges_from_the_fermi_level": {"−1.5 to 0 eV": 0.2, "−0.3 to 0 eV": 0.27, "0 to 0.3 eV": 0.42, "0 to 1.5 eV": 0.51}, "shares_at_the_fermi_level_percent": {"Hf 5d": 68, "As 4p": 18, "Sr 4d": 7, "As 4s": 1, "the rest": 7}, "states_at_the_fermi_level_per_eV_per_atom_of_its_element": {"Sr 4d": 0.16, "Hf 5d": 0.52, "As 4s": 0.006, "As 4p": 0.1}}, "ground_state": {"method": "r²SCAN", "program": "our DFT code", "energy_above_hull_meV_per_atom": 47, "magnetic_order": "none"}, "notes_on_the_results": {"notes": ["Part of Hf 5d lies far down, among the s bands, which pull its lower mark down to −9.5 eV, and can pull its centre too, which comes out at −3.71 eV, so neither is given as a value.", "Within 1.5 eV of the Fermi level the density of states, per eV and atom and averaged over about 0.1 eV, is highest (0.91) at the upper end of that range. Within 1.5 eV of the Fermi level it is lowest (0.15) at −1.40 eV."]}, "run_times": {"this_property": ["Our DFT code, r²SCAN single point with density of states, 2 runs (16 atoms, 363 k-points, 1,083-point k-mesh for the density of states): 28 to 31 s each on 16 vCPUs (AMD EPYC).", "Of these, the runs added for the analysis of the shells (methods run: r²SCAN) used 8.3 vCPU-minutes.", "Of these, the runs added for the analysis of the Fermi level (methods run: r²SCAN) used 7.5 vCPU-minutes.", "A calculation may also rest on runs that weren't added for it."]}}